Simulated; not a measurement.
{"material": "amorphous B₃₈C₃₁N₂₀H₁₁ at 3.148 g/cm³", "family": "covalent amorphous films", "design": {"base": "B", "second": "N", "second_percent": 20, "third": "H", "third_percent": 11, "fourth": "C", "fourth_percent": 31, "packing": 102}, "nominal_atomic_percent": {"B": 38.0, "C": 31.0, "H": 11.0, "N": 20.0}, "method": "One cell of this glass, which learned potentials quenched from the melt and DFT then relaxed. One cell's values scatter about the glass's. Springs hindered gas molecules from forming while it was hot, and where there is Si they also hinder any O from bonding to C or H. The density is an input. So fast a quench leaves far more dangling bonds than a real film has, and the composition may really crystallise or unmix. VASP then calculated the cells in r²SCAN+rVV10 at one k-point, without spin. A cell counts as relaxed if no force is over 0.15 eV/Å. A learned potential proposes how the ions follow a strain or a field, and directions in which it slides are pinned. That can leave one cell's modulus a fifth too high. The moduli are Voigt's averages, an upper bound. Neighbours are counted within 0.4 Å of the sum of their covalent radii but not across four-membered rings, and their means are over the atoms other than hydrogen. The mean bond length averages each kind of bond's median, and leaves out bonds to hydrogen. The formation energy is from the elements' crystals and molecules, whose runs had their own cutoff and k-meshes, with no correction. The electrons' responses are plain r²SCAN's. The spectrum is of independent electrons on a finer mesh, with the empty bands raised by HSE06's shift. The index is at 633 nm, from ε∞ in a finite field, with that spectrum's dispersion. A defect's absorption can pull a cell's index below √ε∞.", "check_against_measurements": {"summary": "Against measurements on deposited films, at their measured densities, this method's mean error, and its root-mean-square error in a change, were: Young's modulus 15% high and 31% (9 cases, and 4 with no value); index 31% high and 76% (10 cases, and 7 with no value); dielectric constant κ 4% low and 23% (13 cases, and 1 with no value). Over amorphous materials of all sorts, they were 1% high and 2% for 50 bond lengths, and 1% high and 13% for 53 coordination numbers. The index did no better than predicting no change. No formation energy or thermal conductivity was compared.", "properties": {"Young's modulus": {"bar": "missed, with an error in a change of 31%, against a bar of 22% and 143% for predicting no change", "least_change_taken_as_resolved": "37%"}, "dielectric constant κ": {"bar": "missed, with an error in a change of 23%, against a bar of 15% and 40% for predicting no change", "least_change_taken_as_resolved": "27%"}, "mean bond length": {"bar": "missed, with an error in a change of 2.7% among films, against a bar of 2% and 22% for predicting no change", "least_change_taken_as_resolved": "4%"}, "mean coordination number": {"bar": "missed, with an error in a change of 13% (15% among films), against a bar of 10% and 69% for predicting no change", "least_change_taken_as_resolved": "17%"}}, "failed": {"refractive index": "an error in a change of 76%, against a bar of 3.5% and 18% for predicting no change"}}, "atoms_in_the_cell": {"B": 42, "C": 34, "H": 12, "N": 22}, "density_g_per_cm3": 3.148, "youngs_modulus_gpa": 679.549, "mean_coordination": 4.194, "mean_bond_length_angstrom": 1.574, "formation_energy_ev_per_atom": 0.003, "pressure_gpa": 33.851, "static_dielectric_constant": 8.979, "refractive_index": 2.847, "bulk_modulus_gpa": 427.427, "shear_modulus_gpa": 275.116, "electronic_dielectric_constant": 7.277, "hse06_gap_between_levels_at_gamma_ev": 1.524, "failures": [], "structure_from_the_learned_potential": {"cubic_cell_side_angstrom": 8.545, "positions_angstrom": {"B": [[4.584, 5.07, 7.234], [0.672, 8.521, 7.304], [8.39, 6.929, 6.972], [4.962, 2.323, 2.036], [1.925, 8.222, 1.468], [1.62, 3.847, 0.665], [7.298, 3.753, 6.143], [5.955, 1.414, 0.889], [0.159, 6.966, 0.093], [3.296, 3.116, 2.443], [5.044, 1.024, 4.395], [7.918, 4.041, 1.932], [3.817, 4.389, 3.456], [0.579, 4.682, 7.211], [4.157, 8.116, 1.062], [5.34, 7.896, 5.986], [5.133, 4.929, 2.325], [1.555, 8.383, 3.427], [5.249, 0.761, 7.854], [2.262, 5.649, 7.207], [3.474, 1.273, 2.026], [3.154, 0.939, 6.339], [0.804, 2.158, 6.338], [6.979, 1.752, 2.899], [5.235, 3.121, 6.82], [2.069, 1.487, 8.468], [8.273, 6.09, 3.737], [6.917, 0.812, 6.624], [2.001, 7.363, 5.628], [3.468, 5.364, 1.873], [2.435, 1.681, 4.188], [1.202, 5.875, 1.924], [6.429, 8.164, 3.972], [6.153, 4.647, 6.966], [0.904, 1.934, 2.06], [8.355, 2.301, 8.099], [4.177, 3.721, 0.504], [7.034, 6.616, 5.85], [8.194, 3.538, 3.846], [8.027, 8.463, 1.961], [6.767, 7.693, 7.099], [6.512, 5.313, 4.291]], "C": [[6.524, 7.532, 0.125], [0.938, 7.719, 4.593], [6.042, 6.142, 0.426], [7.05, 3.01, 4.878], [5.418, 3.765, 1.342], [4.794, 8.11, 3.749], [3.723, 6.563, 0.582], [4.477, 2.97, 5.435], [2.966, 0.6, 0.726], [2.29, 5.745, 4.232], [6.957, 2.401, 0.149], [4.517, 7.136, 4.83], [6.046, 1.984, 7.535], [2.443, 4.275, 4.427], [5.551, 8.536, 0.58], [3.928, 8.299, 2.671], [4.742, 5.946, 8.45], [2.46, 6.147, 2.806], [2.776, 3.389, 7.024], [2.672, 7.589, 2.707], [5.25, 4.548, 3.836], [2.471, 6.5, 8.495], [1.135, 2.155, 4.858], [0.914, 6.032, 6.227], [3.237, 6.497, 5.21], [1.102, 3.597, 4.465], [6.905, 5.065, 8.369], [5.624, 3.209, 4.374], [3.771, 1.65, 5.039], [3.259, 3.993, 5.656], [0.915, 6.192, 4.728], [8.24, 5.587, 8.109], [3.478, 5.403, 6.227], [6.783, 3.807, 0.767]], "H": [[0.342, 1.61, 4.372], [5.537, 7.035, 2.197], [0.736, 4.182, 5.301], [0.207, 6.585, 2.637], [0.085, 8.203, 5.035], [1.07, 0.363, 8.393], [5.049, 6.24, 4.572], [3.988, 7.879, 7.5], [6.902, 6.134, 2.223], [7.212, 1.966, 4.996], [2.475, 7.9, 7.46], [2.392, 0.479, 4.064]], "N": [[6.16, 0.453, 5.286], [6.879, 5.179, 5.773], [7.035, 6.816, 4.324], [7.741, 7.729, 0.821], [8.409, 1.158, 6.972], [7.634, 4.82, 3.322], [0.81, 0.417, 2.187], [2.984, 4.001, 1.27], [2.307, 2.031, 7.089], [0.676, 4.616, 1.503], [5.952, 6.15, 1.897], [7.14, 0.371, 2.948], [1.441, 6.945, 0.758], [4.045, 3.524, 7.674], [2.056, 8.377, 6.638], [1.902, 4.278, 7.758], [4.342, 0.103, 6.944], [1.063, 2.367, 0.572], [2.32, 2.108, 2.739], [5.621, 2.113, 3.415], [8.143, 2.618, 2.576], [8.509, 3.367, 6.921]]}}, "structure_relaxed_by_dft": {"cubic_cell_side_angstrom": 8.545, "positions_angstrom": {"B": [[4.649, 5.029, 7.253], [0.718, 8.53, 7.207], [8.376, 6.933, 6.983], [4.893, 2.4, 2.068], [1.923, 8.24, 1.496], [1.601, 3.827, 0.582], [7.27, 3.702, 6.171], [5.892, 1.422, 0.872], [0.179, 7.111, 0.05], [3.231, 3.17, 2.441], [5.061, 1.061, 4.358], [7.864, 4.037, 1.919], [3.873, 4.533, 3.427], [0.568, 4.65, 7.193], [4.118, 8.111, 0.996], [5.335, 7.923, 5.99], [5.16, 4.914, 2.354], [1.577, 8.482, 3.493], [5.128, 0.71, 7.856], [2.345, 5.555, 7.271], [3.51, 1.279, 2.021], [3.089, 0.902, 6.185], [0.773, 2.139, 6.329], [7.029, 1.799, 2.922], [5.287, 3.08, 6.829], [2.103, 1.465, 8.42], [8.325, 6.157, 3.743], [6.895, 0.769, 6.671], [2.116, 7.017, 5.959], [3.458, 5.388, 1.878], [2.416, 1.708, 4.147], [1.172, 5.966, 1.871], [6.436, 8.214, 3.996], [6.204, 4.632, 7.009], [0.911, 1.945, 2.032], [8.33, 2.262, 8.12], [4.128, 3.735, 0.492], [6.992, 6.601, 5.861], [8.233, 3.567, 3.854], [8.019, 8.487, 1.979], [6.752, 7.655, 7.116], [6.577, 5.324, 4.291]], "C": [[6.505, 7.518, 0.139], [0.971, 7.931, 4.791], [6.055, 6.104, 0.478], [7.068, 3.022, 4.86], [5.364, 3.773, 1.347], [4.795, 8.041, 3.749], [3.739, 6.556, 0.646], [4.513, 2.942, 5.437], [2.975, 0.612, 0.744], [2.318, 5.755, 4.252], [6.937, 2.368, 0.211], [4.55, 7.113, 4.861], [5.992, 1.911, 7.569], [2.472, 4.255, 4.409], [5.516, 8.512, 0.601], [3.886, 8.327, 2.78], [4.738, 5.898, 8.512], [2.421, 6.139, 2.811], [2.794, 3.312, 6.982], [2.639, 7.604, 2.738], [5.288, 4.591, 3.871], [2.497, 6.628, 8.393], [1.12, 2.151, 4.851], [0.865, 6.014, 6.249], [3.308, 6.421, 5.253], [1.118, 3.599, 4.473], [6.913, 4.999, 8.423], [5.631, 3.232, 4.378], [3.771, 1.646, 4.983], [3.304, 3.931, 5.64], [0.967, 6.316, 4.762], [8.351, 5.367, 8.387], [3.53, 5.319, 6.25], [6.737, 3.778, 0.794]], "H": [[0.333, 1.629, 4.322], [5.513, 7.044, 2.216], [0.815, 4.189, 5.329], [0.206, 6.672, 2.614], [8.505, 8.236, 5.014], [1.344, 0.262, 8.187], [5.123, 6.234, 4.655], [3.843, 7.824, 7.385], [6.883, 6.149, 2.29], [7.204, 1.97, 4.983], [2.564, 7.575, 7.879], [2.495, 0.497, 4.065]], "N": [[6.14, 0.488, 5.295], [6.931, 5.18, 5.773], [7.07, 6.867, 4.336], [7.74, 7.766, 0.821], [8.388, 1.127, 7.009], [7.713, 4.874, 3.319], [0.813, 0.429, 2.222], [2.913, 4.031, 1.268], [2.285, 1.968, 7.03], [0.498, 4.795, 1.176], [5.941, 6.155, 1.932], [7.15, 0.405, 2.969], [1.425, 6.982, 0.767], [4.044, 3.442, 7.689], [1.771, 8.39, 6.069], [1.912, 4.224, 7.707], [4.226, 0.068, 6.893], [1.066, 2.347, 0.542], [2.302, 2.136, 2.706], [5.63, 2.147, 3.37], [8.189, 2.671, 2.56], [8.498, 3.334, 6.917]]}}, "run_times": ["melt and quenches on learned NEPs in LAMMPS, and an anneal on PET-MAD-S 1.6, 6 runs (107 to 110 atoms): 6,387 to 8,239 s each on 4 vCPUs (AMD EPYC).", "r²SCAN+rVV10 relaxation in VASP, 6 runs (107 to 110 atoms): 524 to 1,245 s each on 16 vCPUs (AMD EPYC, Intel Xeon).", "r²SCAN response to a field in VASP, 4 runs (107 to 110 atoms): 236 to 665 s each on 16 vCPUs (AMD EPYC, Intel Xeon).", "r²SCAN+rVV10 force constants in VASP, 3 runs (110 atoms): 375 to 465 s each on 16 vCPUs (AMD EPYC).", "r²SCAN+rVV10 elastic constants in VASP, 5 runs (107 to 110 atoms): 703 to 1,272 s each on 16 vCPUs (AMD EPYC).", "HSE06 levels in VASP, 4 runs (107 to 110 atoms): 36 to 75 s each on 16 vCPUs (AMD EPYC, Intel Xeon).", "r²SCAN optical spectrum in VASP, 4 runs (107 to 110 atoms): 146 to 237 s each on 16 vCPUs (AMD EPYC, Intel Xeon).", "r²SCAN+rVV10 force constants in VASP, with no result: 232 s on 16 vCPUs (Intel Xeon).", "r²SCAN+rVV10 elastic constants in VASP, with no result: 383 s on 16 vCPUs (AMD EPYC)."]}